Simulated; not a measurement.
{"formula": "CuHg2Pt2O6", "space_group": "C2/m", "property": "magnetic ground state among collinear orders", "method": {"name": "r²SCAN", "program": "dft", "known_error": "On oxides and halides that come out as metals without a U in our tests, it told rightly whether a magnet has a net moment or is an antiferromagnet in 25 of 44, and gave moments to 32 of 38 that have no magnetic order. Its competing phases and elements may have used any of our builds. Put on one zero, their energies agreed within 0.13 meV per atom in nine of ten, but about one magnetic run in fifty ended in another state."}, "notes": ["The moments are spins alone, and a site's is that within a sphere whose radius is about 0.4 of its atom's shortest bond.", "A label such as O1 counts that element's sites, in the structure's order.", "The values with spin–orbit coupling rest on a further run, with no atom moved and the spins started along c. All the others leave it out.", "r²SCAN binds monovalent Cu in oxides too weakly against divalent Cu and the metal, by about 0.1 eV for each Cu atom in our test against measurement. So it makes Cu₂O unstable against CuO and Cu, though the real one is stable.", "Without a U, r²SCAN can turn an insulating oxide or halide with moments into a metal.", "r²SCAN can give a metal moments that are too large, or that the real one lacks, and can choose the wrong order."], "caution": "Some of these results are doubtful; see the notes after them.", "values": {"magnetic_order": "antiferromagnetic", "kind_of_order_is_decided_in_this_method": true, "net_moment_μB_per_formula_unit": 0.0, "site_moments_μB": {"Cu": [0.92, -0.92], "O1": [0.16, -0.16], "O2": [0.14, -0.14]}, "with_spin_orbit": {"sizes_of_spin_moments_μB": {"Cu": 0.92, "O": 0.15}}, "without_it_on_the_same_k_points": {"sizes_of_spin_moments_μB": {"Cu": 0.92, "O": 0.15}}, "list_of_orders": [{"order": "the ground state's order (spins opposed in none of the O1–O1 pairs at 2.65 Å, all of the Cu–O1 pairs at 4.76 Å and all of the O1–O1 pairs at 5.14 Å)", "energy_meV_per_magnetic_atom": -9.9}, {"order": "spins opposed in all of the O1–O1 pairs at 2.65 Å, half of the Cu–O1 pairs at 4.76 Å and all of the O1–O1 pairs at 5.14 Å", "energy_meV_per_magnetic_atom": -5.0}, {"order": "spins opposed in all of the O1–O1 pairs at 2.65 Å, half of the Cu–O1 pairs at 4.76 Å and none of the O1–O1 pairs at 5.14 Å", "energy_meV_per_magnetic_atom": -2.9}, {"order": "parallel spins", "energy_meV_per_magnetic_atom": 0}]}, "structure": {"cell": {"a": 5.352, "b": 9.145, "c": 7.374, "beta": 106.8}, "sites": [["Cu", "2a", 0, 0, 0], ["Hg", "4h", 0, 0.2462, 0.5], ["Pt", "4g", 0, 0.3339, 0], ["O", "4i", 0.3876, 0, 0.1382], ["O", "8j", 0.1136, 0.1659, 0.8631]], "relaxed_in": "r²SCAN", "starting_structure": "a calculated one from the Alexandria database"}, "ground_state": {"method": "r²SCAN", "program": "dft", "energy_above_hull_meV_per_atom": 101}, "notes_on_the_results": {"notes": ["By their coarse meshes of k-points, the list's energies can be several meV off.", "Spins are opposed in all of the Cu–Cu pairs at 5.30 Å and in none at 5.35 Å.", "This is the lowest state found from 11 collinear starts. The list's distances and energies, per Cu, are from rougher runs with fewer k-points, on the structure relaxed from parallel spins. With the two compared states relaxed and with the full k-points, this state lies 8.8 meV per Cu below parallel spins. The list leaves out further states, from −1.6 up.", "Spin–orbit coupling takes the ground state's density of states at the Fermi level from 0.09 to 0.12 per eV per atom."]}}